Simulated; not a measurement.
{"formula": "Ag3BiSe4", "space_group": "C2/m", "property": "surface energy and work function", "of": {"face": "(1 0 0)", "terminations": ["Se, with 2 Ag at 0.11 Å beneath it as cut", "AgBiSe2, with Se at 2.65 Å beneath it as cut"]}, "method": {"name": "r²SCAN on a slab", "program": "dft", "known_error": "In our r²SCAN tests, work functions were 0.2 eV too low on average and up to 0.7 (37 faces of 16 crystals), and five elements' mean surface energies within 21% of measurement; compounds' are untested."}, "notes": ["The surface stress is rough: in our test on one face of a metal, it went from 0.8 to 1.9 N/m with the mesh and the thickness.", "The cut breaks 8.9 Ag–Se (2.70 to 2.76 Å) and 3.0 Bi–Se (2.90 Å) bonds per nm², for the two new faces together.", "The slab's two sides differ, so its energy and stress are their means, and any pair of numbers is in the order of the terminations.", "The slab is bare and stoichiometric. A learned potential (PET-OMat) chose its cut and starting positions, from which r²SCAN relaxed it, with its middle held. A reconstruction may have been missed, and no other thickness was tried.", "The values leave out spin–orbit coupling."], "caution": "Some of these results are doubtful; see the notes after them.", "values": {"mean_surface_energy_J_per_m2": 0.39, "work_function_eV": [5.49, 4.77], "mean_tensile_surface_stress_averaged_over_directions_N_per_m": 1.3, "outer_atoms_move_out_from_slab_middle_A": [{"Se": 0.02}, {"Se": 0.0, "Ag": -0.08, "Bi": -0.03}]}, "structure": {"cell": {"a": 11.032, "b": 8.069, "c": 4.183, "beta": 90.65}, "sites": [["Ag", "2a", 0, 0, 0], ["Ag", "4f", 0.25, 0.25, 0.5], ["Bi", "2b", 0, 0.5, 0], ["Se", "4h", 0, 0.2435, 0.5], ["Se", "4i", 0.24, 0, 0.8864]], "relaxed_in": "r²SCAN", "starting_structure": "a calculated one from the Alexandria database", "slab": {"atoms": 24, "thickness_A": 16.5, "surface_cell": {"a": 4.18, "b": 8.07, "gamma": 90.0}}}, "ground_state": {"method": "r²SCAN", "program": "dft", "energy_above_hull_meV_per_atom": 28, "magnetic_order": "none"}, "notes_on_the_results": {"notes": ["The atoms of so soft a crystal can stay where the learned potential left them, with forces under the limit, so the outer atoms' moves are unsure."]}, "run_times": {"this_property": ["The learned potential PET-OMat, first guess at the structure, which DFT may not use (8 atoms): 9 s on 4 vCPUs (AMD EPYC).", "The learned potential PET-OMat, screening and relaxations of candidate slabs, 4 runs (at most 112 atoms): from 1.7 min (1 face) to 9.1 min (13 faces) on 16 vCPUs (AMD EPYC), summing to 15 min.", "r²SCAN relaxation in a fixed cell, 3 runs (cell with vacuum): from 65 s (32 atoms, 25 k-points, 5 steps) to 2.0 min (48 atoms, 20 k-points, 7 steps) on 16 vCPUs (AMD EPYC), summing to 4.3 min.", "r²SCAN single point, 6 runs: from 35 s (8 atoms, 1,092 k-points) to 70 s (48 atoms, 35 k-points, cell with vacuum) on 16 vCPUs (AMD EPYC), summing to 5.1 min.", "Together these used 6.6 vCPU-hours.", "These runs were for 3 cuts of its faces together."]}}